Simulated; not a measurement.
{"formula": "PbS", "space_group": "Fm-3m", "property": "band gap", "method": {"name": "HSE06, without phonons or spin–orbit coupling, but for the values that name the coupling", "program": "dft", "known_error": "In our tests on 56 compounds of Tl, Pb or Bi, HSE06 without spin–orbit coupling missed the measured gap by 0.5 eV on average, and was usually too wide."}, "notes": ["The change that spin–orbit coupling makes to the gap is from HSE06 made self-consistent with it.", "The gap with the coupling is the one to compare with measurement.", "In our tests on 16 gaps under 4 eV, HSE06 with the coupling was 0.2 eV narrower than measured on average, and it can be 1 eV narrower in an ionic crystal.", "The remaining notes are on the crystal's structure and ground state.", "The ground state's two gaps alone don't show whether spin–orbit coupling has inverted the bands."], "caution": "Some of these results are doubtful; see the notes after them.", "structure": {"cell": {"a": 5.941}, "sites": [["Pb", "4a", 0, 0, 0], ["S", "4b", 0.5, 0.5, 0.5]], "relaxed_in": "r²SCAN+rVV10", "starting_structure": "a calculated one from the Materials Project"}, "values": {"band_gap_eV": 0.8, "gap_type": "direct", "valence_top_at": "L", "conduction_bottom_at": "L", "least_direct_gap_eV": 0.8, "band_gap_with_spin_orbit_eV": 0.3, "least_direct_gap_with_spin_orbit_eV": 0.3}, "measured": ["The measured band gap is 0.289 eV, at 4.2 K, by infrared absorption spectroscopy, on a natural sample, taken here to be of the form with space group Fm-3m (Lian, thesis, 2005).", "A measured gap includes the effects of vibrations and of spin–orbit coupling, which usually narrow it, and an optical one is lower again by the exciton's binding. Where the gap is indirect, a value that isn't said to be direct or indirect may be the lowest direct gap.", "Measured: band gap 0.41 eV (bulk).", "Measured: band gap 0.41 eV (direct).", "Measured: band gap 0.41 eV (cubic, 298 K).", "Measured: smallest direct gap 0.41 eV (rocksalt, 300 K).", "Measured: smallest direct gap 0.41 eV (rocksalt, 300 K, direct)."], "ground_state": {"method": "r²SCAN+rVV10", "program": "dft", "energy_above_hull_meV_per_atom": 0, "band_gap_eV": 0.58, "band_gap_with_spin_orbit_eV": 0.1, "magnetic_order": "none"}, "notes_on_the_results": {"notes": ["In so narrow a gap the coupling may have inverted the bands, which this calculation doesn't check.", "The remaining notes are on the crystal's structure and ground state.", "The crystal's relaxation began in space group R3m with 2 atoms in the primitive cell, and ended within 0.03 Å of the higher symmetry of space group Fm-3m."]}, "run_times": {"this_property": ["HSE06 single point with band energies (2 atoms, 7×7×7 k-mesh, bands at 3 k-points): 10 s on 16 vCPUs (AMD EPYC).", "HSE06+SOC single point with band energies, 3 runs (2 atoms, 7×7×7 k-mesh): from 39 s (bands at 3 k-points) to 44 s (bands at 2 k-points) on 16 vCPUs (AMD EPYC), summing to 2.1 min.", "Together these used 36 vCPU-minutes."]}}